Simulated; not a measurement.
{"formula": "Na3Sn2ClF6", "space_group": "R-3c", "property": "relaxed structure and ground state", "method": {"name": "HSEsol", "program": "dft", "in_general": "The crystal is relaxed with density functional theory in a plane-wave PAW code, using HSEsol, a hybrid of PBEsol with a quarter of exact exchange at short range, with spin. DFT starts from a learned potential's guess (PET-MAD or PET-OMat) where that lies near the starting structure, and from the starting structure too where the guess goes far. A few collinear magnetic orders are tried wherever a moment survives, and the relaxation keeps the starting symmetry unless such an order lowers it. All this is at 0 K, for perfectly ordered crystals, without zero-point energy, spin–orbit coupling, a Hubbard U or long-range dispersion forces. Here r²SCAN relaxes each crystal first and searches its magnetic orders. HSEsol then relaxes it again on a coarser k-mesh, and its energy is corrected to the usual mesh by the change that r²SCAN shows between the two. In HSE06, where we tested it, that leaves an error of about 2 meV per atom in an insulator, and up to 20 in a metal. Where both functionals give a crystal no moments and a gap of over 0.15 eV, and r²SCAN shows that the coarser mesh displaces its structure, that is corrected in the same way.", "caveats": ["HSEsol keeps HSE06's screening length, which HSE06's authors chose partly by its agreement with 13 solids' measured band gaps, and this crystal may have been among them."]}, "structure": {"cell": {"a": 5.687, "c": 42.913}, "sites": [["Na", "6b", 0, 0, 0], ["Na", "12c", 0, 0, 0.1844], ["Sn", "12c", 0, 0, 0.108], ["Cl", "6a", 0, 0, 0.25], ["F", "36f", 0.0442, 0.4188, 0.3066]], "relaxed_in": "HSEsol", "starting_structure": "a calculated one from the Materials Cloud three-dimensional crystals database, as copied in the data set Massive Atomic Diversity", "before_relaxation": {"space_group": "R-3c", "cell": {"a": 5.726, "c": 43.025}, "sites": [["Na", "6b", 0, 0, 0], ["Na", "12c", 0, 0, 0.1845], ["Sn", "12c", 0, 0, 0.1072], ["Cl", "6a", 0, 0, 0.25], ["F", "36f", 0.0418, 0.4178, 0.3062]]}}, "values": {"volume_Å3_per_atom": 16.69, "density_g_per_cm3": 3.78, "formation_energy_eV_per_atom": -2.452, "band_gap_eV": 4.13, "least_direct_gap_eV": 4.38, "magnetic_order": "none"}, "notes_on_the_results": {"notes": ["Relaxed Na₃Sn₂ClF₆: space group R-3c, 24 atoms in the primitive cell, 16.69 Å³ per atom, 3.78 g/cm³", "Neighbours: Na1 has 6 F at 2.26 Å [NaF₆ octahedron, angles 83 to 97°]. Na2 has 6 F (3 at 2.30 and 3 at 2.45 Å) and 1 Cl at 2.82 Å. Sn has 3 F at 2.06 Å [SnF₃ trigonal pyramid]. Cl has 2 Na at 2.82 Å (180° apart). F has 1 Sn at 2.06 Å and 3 Na (1 at 2.26, 1 at 2.30 and 1 at 2.45 Å). The shortest Na–Sn distance is 3.28 Å, Na–Na 3.37 Å and Sn–Sn 3.91 Å.", "Formation energy: −2.452 eV per atom, from bcc Na (space group Im-3m), grey Sn (space group Fd-3m), Cl₂ molecules and F₂ molecules.", "Magnetism: no moments.", "r²SCAN had relaxed the crystal to 16.93 Å³ per atom.", "Band gap (HSEsol): 4.13 eV, indirect, from the zone-boundary point k = (0, 0.5, 1) to a point near k = (0.33, 0.33, 0). The least direct gap is 4.38 eV, at a point near k = (0.28, 0.36, 1). On this structure r²SCAN's gap is 3.65 eV, and its least direct gap is 3.89 eV. Here k is in the reciprocal axes of the conventional cell."]}, "run_times": {"this_calculation": ["The learned potential PET-MAD, first guess at the structure, which DFT may not use (24 atoms): 10 s on 4 vCPUs (Intel Xeon).", "r²SCAN single point, 4 runs (24 atoms): from 5 s (16 k-points) to 14 s (32 k-points, spin-polarised) on 4 vCPUs (AMD EPYC), summing to 43 s.", "r²SCAN relaxation (24 atoms, 32 k-points, 4 steps): 5 s on 16 vCPUs (AMD EPYC).", "HSEsol relaxation (24 atoms, 16 k-points, 4 steps): 1.9 min on 16 vCPUs (AMD EPYC).", "r²SCAN single point with band energies, 3 runs (24 atoms, 32 k-points): from 7 s (bands at 19 k-points) to 11 s (bands at 41 k-points) on 16 vCPUs, summing to 27 s.", "HSEsol single point with band energies (24 atoms, 16 k-points, bands at 3 k-points): 2.4 min on 16 vCPUs (AMD EPYC).", "Together these used 79 vCPU-minutes."]}}